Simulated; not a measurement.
{"step": "ZnCl* → Zn* + Cl*", "face": "Ir(111)", "about": "Part of a network of reactions for the thermal atomic layer deposition of Ir on itself. The slab was cut from the crystal at rev-vdW-DF2's lattice (a = 3.859 Å), and is 11.1 Å thick, with its lowest 67% of atoms held. In rev-vdW-DF2's tests of this slab with Cl, CO and an adatom, a finer k-mesh than the energies' moved an energy of adsorption by up to 0.02 eV (1.0%), a wider cell (where the site was the same) by 0.05 eV (2.3%), and more held layers by 0.06 eV (2.9%), where the percentages are of those energies' mean size.", "method": "Plane-wave PAW DFT in our DFT code. rev-vdW-DF2 made the structures and vibrations, from starts that learned potentials proposed, and r²SCAN+rVV10, optB88-vdW and RPBE are single points on those structures. optB88-vdW is close kin to rev-vdW-DF2, so their agreement shows little, and RPBE has no dispersion, so it binds large fragments too weakly. A star marks what is adsorbed. Each fragment is alone in its cell on a clean face, where a film that grows is crowded and rough. Energies are electronic, with no zero-point energy unless they say so. The slab is Ir96, with its lowest 64 atoms held, in a cell of 1.03 nm² by 27.5 Å, with a dipole correction. Its k-mesh is 2×2 shifted for structures and 3×3 shifted for energies, which are extrapolated from a Gaussian smearing of 0.2 eV. Each energy had a search for lower electronic states. rev-vdW-DF2's also tested for a magnet, and the other methods have spin only where it found one. Wavenumbers are with the slab held still, so by the reduced mass the stretch of a bond to one of its atoms is too low, by up to about half where that atom is much the lighter. Reactants and products are each at their lowest found, and apart, from runs that aren't among those timed here. Atoms count as bonded within 1.22 times the sum of their covalent radii plus 0.1 Å, and hollows of different stacking aren't told apart.", "search": "The learned potential PET-MAD began 18 scans and 40 guesses with the bonds half made, and refined the lowest, which it also tried at 24 other places. Another learned potential climbed from 32 copies of the lowest tops. DFT tried 4 of the lowest paths, and a lower one may exist. Moves between sites and conformers are taken to be faster than the step. One calculator jumped between all these structures, which is the likely cause of any warning on its trajectory's energy.", "known_errors": ["Against 15 barriers of small molecules on Ru, Rh, Ir and NiAl, derived from measurements (three are those of functionals that match molecular beams, one of them RPBE), the mean absolute error was 0.41 eV (46% of the mean size) in rev-vdW-DF2, 0.50 (55%) in r²SCAN+rVV10, 0.35 (39%) in optB88-vdW and 0.16 (18%) in RPBE. On average rev-vdW-DF2 put the 7 from the gas 0.56 eV (77%) too low, the 5 splittings on the surface 0.29 eV (31%) too low and the 3 recombinations 0.28 eV (22%) too high. In rev-vdW-DF2, 29 differences between them of over 0.2 eV (0.87 on average) were 58% off, and 86% had the right sign. So rev-vdW-DF2 missed our pass mark (0.2 eV and 25%, with differences under 50% off and 85% right in sign). RPBE met it. Trends between faces are barely tested. No measured case had a halogen, a precursor or a large ligand, or was on Mo or a silicide.", "In all 26 whole reactions that were checked against tabulated enthalpies (of metal halides, carbonyls and RuO₄), all four methods put the way from the gaseous precursor to the film too far uphill, by a mean 1.6 to 1.9 eV a molecule (47% to 57% of the mean size). Their spread doesn't show this error, and how it's shared among the steps is unknown.", "A random 162 steps were searched again on PET-MAD alone, about three times as hard and from another seed. In rev-vdW-DF2 its top was over 0.1 eV lower (about 14% of a typical barrier) in 24, and that much higher in 11. Only 10 of the lower ones were converged saddles that lead to the products, and those were at most 0.5 eV lower.", "As a test of the program alone, VASP made r²SCAN+rVV10 single points on the same structures for 1099 steps of smaller fragments without spin. Its barriers differed from our DFT code's by a mean 0.004 eV (0.6% of their mean size), and by at most 0.03."], "outcome": "The top is a saddle that was converged on DFT's forces, with a negative curvature along its mode. DFT relaxations from its two sides gave the structures before and after it. Those could stop at 0.05 eV/Å, so either may be a shelf and no true minimum.", "top_above_the_reactants_eV": {"rev-vdW-DF2": 0.47, "r²SCAN+rVV10": 0.56, "optB88-vdW": 0.5, "RPBE": 0.88, "range": "0.41 eV, 68% of their mean size (0.09 eV without RPBE)"}, "reaction_energy_eV": {"rev-vdW-DF2": 0.18, "r²SCAN+rVV10": 0.19, "optB88-vdW": 0.28, "RPBE": 0.7, "range": "0.52 eV, 154% of their mean size (0.10 eV without RPBE)", "signs": "agree"}, "rates": {"about": "By transition-state theory, at kT/h over the highest in free energy of the top and the two sides, with no tunnelling, diffusion or count of equivalent paths. Where two fragments meet, a constant is per site, and is to be multiplied by both coverages. The adsorbate's atoms vibrate harmonically on a rigid slab, with imaginary modes and those under 50 cm⁻¹ raised to that, which understates the entropy of what is loosely bound.", "°C": [200, 300, 400], "forward": {"rev-vdW-DF2_zero_point_change_to_the_top_eV": -0.01, "rev-vdW-DF2_prefactor_over_the_top_at_300_°C_per_s": "9.0e+11", "log10_rate_constant_per_s": {"rev-vdW-DF2": [7.0, 7.9, 8.5], "r²SCAN+rVV10": [6.1, 7.1, 7.8], "optB88-vdW": [6.7, 7.6, 8.3], "RPBE": [2.7, 4.3, 5.4], "range": [4.3, 3.6, 3.1], "range_without_RPBE": [0.9, 0.8, 0.7]}}, "backward": {"rev-vdW-DF2_zero_point_change_to_the_top_eV": -0.01, "rev-vdW-DF2_prefactor_over_the_top_at_300_°C_per_s": "7.3e+12", "log10_rate_constant_per_s": {"rev-vdW-DF2": [9.9, 10.4, 10.8], "r²SCAN+rVV10": [9.1, 9.8, 10.2], "optB88-vdW": [10.6, 11.0, 11.3], "RPBE": [11.1, 11.4, 11.6], "range": [2.0, 1.6, 1.4], "range_without_RPBE": [1.5, 1.2, 1.1]}}}, "in_rev-vdW-DF2": {"apart": {"ZnCl*": "Zn to 3 Ir", "Zn*": "Zn to 3 Ir", "Cl*": "Cl to 3 Ir"}, "along_the_path": {"before": {"eV_against_the_top_on_the_structures_mesh": -0.25, "parting_Zn1–Cl2_Å": 2.3, "bonded": "Zn to 3 Ir; Cl to 1 Ir"}, "top": {"eV_against_the_top_on_the_structures_mesh": 0.0, "parting_Zn1–Cl2_Å": 3.8, "bonded": "Zn to 3 Ir; Cl to 1 Ir"}, "after": {"eV_against_the_top_on_the_structures_mesh": -0.23, "parting_Zn1–Cl2_Å": 4.75, "bonded": "Zn to 3 Ir; Cl to 3 Ir"}}, "at_the_top": {"bonds_to_the_slab_Å": {"Zn1–Ir(s)": [2.56, 2.56, 2.57], "Cl2–Ir(s)": [2.35]}, "bader_charge_e": 0.03, "bader_charges_e": {"Zn1": 0.44, "Cl2": -0.4}, "work_function_eV": {"clean": 5.75, "with_it": 5.35}, "d_band_centre_of_the_bonded_atoms_when_clean_eV": -2.13, "largest_move_of_a_slab_atom_Å": 0.06, "wavenumbers_cm-1": "55i 20 76 80 178 272", "structure_Å": "Zn1 0.00 0.00 2.01; Cl2 3.26 -1.94 2.30; Ir(s) -0.03 -1.62 0.02; Ir(s) -1.42 0.82 0.03; Ir(s) 1.39 0.84 0.02; Ir(s) 2.73 -1.57 0.05"}}, "run_times": ["a search for a fragment's poses with the learned potential PET-MAD (98 atoms): 115 s on 16 vCPUs (AMD EPYC).", "a search for a step's saddles with the learned potential PET-MAD (98 atoms): 1,399 s on 16 vCPUs (Intel Xeon).", "rev-vdW-DF2 search for a saddle and its ends in our DFT code, with the learned potential PET-MAD choosing the steps, 2 runs (98 atoms): 837 to 1,991 s each on 16 vCPUs (AMD EPYC, Intel Xeon).", "rev-vdW-DF2 relaxation of a slab in our DFT code (96 atoms): 58 s on 16 vCPUs (AMD EPYC).", "rev-vdW-DF2 single point on a slab in our DFT code, with a search for lower electronic states, 3 runs (96 to 98 atoms): 30 to 619 s each on 16 vCPUs (AMD EPYC).", "r²SCAN+rVV10 single point on a slab in our DFT code, with a search for lower electronic states, 2 runs (96 to 98 atoms): 206 to 274 s each on 16 vCPUs (AMD EPYC).", "optB88-vdW single point on a slab in our DFT code, with a search for lower electronic states, 2 runs (96 to 98 atoms): 52 to 66 s each on 16 vCPUs (AMD EPYC).", "RPBE single point on a slab in our DFT code, with a search for lower electronic states, 2 runs (96 to 98 atoms): 39 to 260 s each on 16 vCPUs (AMD EPYC, Intel Xeon).", "searches for saddles and their ends with a learned potential, and not DFT (98 atoms): 16 s on one shared H100.", "rev-vdW-DF2 force constants of an adsorbate by finite differences in our DFT code (98 atoms): 517 s on 16 vCPUs (AMD EPYC)."]}